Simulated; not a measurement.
{"series": "Ions by the loss of H from MoH(CO)ₙ, in the gas", "what_changes": "the number of CO ligands, n", "about": "These values are gathered from the members' own records, and the series may have further members that aren't given here. A pair of members is compared in the methods that have both. The methods disagree on it if two put it in opposite orders, each by more than any stated margin, and it's otherwise too close to tell if one is within that margin. Signs are counted likewise. A percentage is null where the mean size is within the margin. Agreement between methods doesn't show that they're right.", "quantities": [{"quantity": "the threshold at 0 K of dissociative attachment, with the electron on what is lost, in eV", "methods_and_checks": ["A threshold is the least energy that an electron has to bring for the parts at rest, with no barrier or resonance calculated, and a negative one means that the step gives out energy. Single points in PySCF, in a triple-zeta basis with diffuse functions (quadruple zeta for CCSD(T)), on ωB97X-D3(BJ) structures, with a shared spin–orbit shift and, unless the value is vertical, zero-point energy. A member may never have been made. Each ion has the lowest form that any start reached. Other isomers weren't searched for, and may lie lower. Thresholds of attachment aren't checked against measurements."], "members": [{"member": "e⁻ + MoH → Mo + H⁻", "ωB97M-V": 1.6, "PBE0-D3(BJ)": 1.67, "r²SCAN-D4": 1.62, "B2GP-PLYP-D3(BJ)": 1.81, "CCSD(T)": 1.6}, {"member": "e⁻ + MoH(CO) → Mo(CO) + H⁻", "ωB97M-V": 2.17, "PBE0-D3(BJ)": 2.09, "r²SCAN-D4": 2.02, "B2GP-PLYP-D3(BJ)": 2.3, "CCSD(T)": 2.13}, {"member": "e⁻ + MoH(CO)2 → Mo(CO)2 + H⁻", "note": "The singlet of Mo(CO)2 lies too close to its triplet to be sure of its spin.", "ωB97M-V": 2.08, "PBE0-D3(BJ)": 2.12, "r²SCAN-D4": 2.1, "B2GP-PLYP-D3(BJ)": 2.22, "CCSD(T)": 2.1}, {"member": "e⁻ + MoH(CO)3 → Mo(CO)3 + H⁻", "ωB97M-V": 1.09, "PBE0-D3(BJ)": 1.07, "r²SCAN-D4": 1.04, "B2GP-PLYP-D3(BJ)": 1.0, "CCSD(T)": 0.94}, {"member": "e⁻ + MoH(CO)4 → Mo(CO)4 + H⁻", "ωB97M-V": 1.03, "PBE0-D3(BJ)": 1.06, "r²SCAN-D4": 0.98, "B2GP-PLYP-D3(BJ)": 1.0, "CCSD(T)": 0.96}, {"member": "e⁻ + MoH(CO)5 → Mo(CO)5 + H⁻", "ωB97M-V": 0.97, "PBE0-D3(BJ)": 0.91, "r²SCAN-D4": 0.82, "B2GP-PLYP-D3(BJ)": 0.86}], "agreement": {"margin": 0.05, "all methods": {"on_each_member's_sign": {"agree": 6, "disagree": 0}, "on_each_pair's_order": {"agree": 13, "disagree": 1, "too_close_to_tell": 1}}, "PBE0-D3(BJ) against ωB97M-V": {"on_each_member's_sign": {"agree": 6, "disagree": 0}, "on_each_pair's_order": {"agree": 13, "disagree": 0, "too_close_to_tell": 2}, "mean_difference": -0.00333, "mean_absolute_difference_as_percent_of_the_mean_size": 3.4, "mean_absolute_difference_in_changes_between_members_as_percent_of_their_mean_size": 11.4}, "r²SCAN-D4 against ωB97M-V": {"on_each_member's_sign": {"agree": 6, "disagree": 0}, "on_each_pair's_order": {"agree": 14, "disagree": 1}, "mean_difference": -0.06, "mean_absolute_difference_as_percent_of_the_mean_size": 4.9, "mean_absolute_difference_in_changes_between_members_as_percent_of_their_mean_size": 14.1}, "B2GP-PLYP-D3(BJ) against ωB97M-V": {"on_each_member's_sign": {"agree": 6, "disagree": 0}, "on_each_pair's_order": {"agree": 14, "disagree": 0, "too_close_to_tell": 1}, "mean_difference": 0.0417, "mean_absolute_difference_as_percent_of_the_mean_size": 7.9, "mean_absolute_difference_in_changes_between_members_as_percent_of_their_mean_size": 25.4}, "CCSD(T) against ωB97M-V": {"on_each_member's_sign": {"agree": 5, "disagree": 0}, "on_each_pair's_order": {"agree": 8, "disagree": 0, "too_close_to_tell": 2}, "mean_difference": -0.048, "mean_absolute_difference_as_percent_of_the_mean_size": 3.5, "mean_absolute_difference_in_changes_between_members_as_percent_of_their_mean_size": 12.5}}}, {"quantity": "the threshold at 0 K of dissociative ionisation, in eV", "methods_and_checks": ["A threshold is the least energy that an electron has to bring for the parts at rest, with no barrier or resonance calculated, and a negative one means that the step gives out energy. Single points in PySCF, in a triple-zeta basis with diffuse functions (quadruple zeta for CCSD(T)), on ωB97X-D3(BJ) structures, with a shared spin–orbit shift and, unless the value is vertical, zero-point energy. A member may never have been made. Each ion has the lowest form that any start reached. Other isomers weren't searched for, and may lie lower. The check that follows covers only the members that are marked as within it. On 16 measured thresholds of dissociative ionisation (of halomethanes, three hydrides and three carbonyls), ωB97M-V is off by a mean of 0.25 eV (2.1%), which passes the limit of 3% that was set beforehand, as do its trends."], "members": [{"member": "e⁻ + MoH → Mo⁺ + H + 2 e⁻", "ωB97M-V": 9.28, "PBE0-D3(BJ)": 9.45, "r²SCAN-D4": 9.78, "B2GP-PLYP-D3(BJ)": 9.29, "CCSD(T)": 9.41}, {"member": "e⁻ + MoH(CO) → Mo(CO)⁺ + H + 2 e⁻", "ωB97M-V": 9.06, "PBE0-D3(BJ)": 9.14, "r²SCAN-D4": 9.34, "B2GP-PLYP-D3(BJ)": 9.03, "CCSD(T)": 9.14}, {"member": "e⁻ + MoH(CO)2 → Mo(CO)2⁺ + H + 2 e⁻", "note": "CCSD(T) is unsure, since its triples move it by 0.83 eV for this value.", "ωB97M-V": 9.47, "PBE0-D3(BJ)": 9.77, "r²SCAN-D4": 10.11, "B2GP-PLYP-D3(BJ)": 9.85, "CCSD(T)": 9.63}, {"member": "e⁻ + MoH(CO)3 → Mo(CO)3⁺ + H + 2 e⁻", "ωB97M-V": 9.57, "PBE0-D3(BJ)": 9.73, "r²SCAN-D4": 9.92, "B2GP-PLYP-D3(BJ)": 9.76, "CCSD(T)": 9.74}, {"member": "e⁻ + MoH(CO)5 → Mo(CO)5⁺ + H + 2 e⁻", "ωB97M-V": 9.59, "PBE0-D3(BJ)": 9.79, "r²SCAN-D4": 9.99, "B2GP-PLYP-D3(BJ)": 9.78}], "agreement": {"margin": 0.05, "all methods": {"on_each_member's_sign": {"agree": 5, "disagree": 0}, "on_each_pair's_order": {"agree": 7, "disagree": 2, "too_close_to_tell": 1}}, "PBE0-D3(BJ) against ωB97M-V": {"on_each_member's_sign": {"agree": 5, "disagree": 0}, "on_each_pair's_order": {"agree": 7, "disagree": 0, "too_close_to_tell": 3}, "mean_difference": 0.182, "mean_absolute_difference_as_percent_of_the_mean_size": 1.9, "mean_absolute_difference_in_changes_between_members_as_percent_of_their_mean_size": 35.6}, "r²SCAN-D4 against ωB97M-V": {"on_each_member's_sign": {"agree": 5, "disagree": 0}, "on_each_pair's_order": {"agree": 7, "disagree": 2, "too_close_to_tell": 1}, "mean_difference": 0.434, "mean_absolute_difference_as_percent_of_the_mean_size": 4.6, "mean_absolute_difference_in_changes_between_members_as_percent_of_their_mean_size": 64.4}, "B2GP-PLYP-D3(BJ) against ωB97M-V": {"on_each_member's_sign": {"agree": 5, "disagree": 0}, "on_each_pair's_order": {"agree": 7, "disagree": 2, "too_close_to_tell": 1}, "mean_difference": 0.148, "mean_absolute_difference_as_percent_of_the_mean_size": 1.7, "mean_absolute_difference_in_changes_between_members_as_percent_of_their_mean_size": 74.1}, "CCSD(T) against ωB97M-V": {"on_each_member's_sign": {"agree": 4, "disagree": 0}, "on_each_pair's_order": {"agree": 6, "disagree": 0}, "mean_difference": 0.135, "mean_absolute_difference_as_percent_of_the_mean_size": 1.4, "mean_absolute_difference_in_changes_between_members_as_percent_of_their_mean_size": 17.4}}}, {"quantity": "the threshold at 0 K of dissociative attachment, with the electron on what remains, in eV", "methods_and_checks": ["A threshold is the least energy that an electron has to bring for the parts at rest, with no barrier or resonance calculated, and a negative one means that the step gives out energy. Single points in PySCF, in a triple-zeta basis with diffuse functions (quadruple zeta for CCSD(T)), on ωB97X-D3(BJ) structures, with a shared spin–orbit shift and, unless the value is vertical, zero-point energy. A member may never have been made. Each ion has the lowest form that any start reached. Other isomers weren't searched for, and may lie lower. Thresholds of attachment aren't checked against measurements."], "members": [{"member": "e⁻ + MoH → Mo⁻ + H", "ωB97M-V": 1.75, "PBE0-D3(BJ)": 1.91, "r²SCAN-D4": 1.98, "B2GP-PLYP-D3(BJ)": 1.75, "CCSD(T)": 1.62}, {"member": "e⁻ + MoH(CO) → Mo(CO)⁻ + H", "note": "The methods disagree on the spin of Mo(CO)⁻: the doublet is lower in B2GP-PLYP-D3(BJ), by up to 0.11 eV. The relaxed Mo(CO)⁻ is taken as the quartet in every method. In ωB97M-V, Mo(CO)⁻ is a mixture of spins (⟨S²⟩ is 4.20, against 3.75 for a pure quartet), and no energy is corrected for that.", "ωB97M-V": 2.06, "PBE0-D3(BJ)": 1.93, "r²SCAN-D4": 1.94, "B2GP-PLYP-D3(BJ)": 2.03, "CCSD(T)": 1.83}, {"member": "e⁻ + MoH(CO)2 → Mo(CO)2⁻ + H", "note": "ωB97M-V is 0.40 eV from CCSD(T) for this value, so the main value is unsure.", "ωB97M-V": 1.76, "PBE0-D3(BJ)": 1.43, "r²SCAN-D4": 1.4, "B2GP-PLYP-D3(BJ)": 1.38, "CCSD(T)": 1.36}, {"member": "e⁻ + MoH(CO)3 → Mo(CO)3⁻ + H", "note": "ωB97M-V is 0.48 eV from CCSD(T) for this value, so the main value is unsure.", "ωB97M-V": 0.78, "PBE0-D3(BJ)": 0.38, "r²SCAN-D4": 0.36, "B2GP-PLYP-D3(BJ)": 0.17, "CCSD(T)": 0.3}, {"member": "e⁻ + MoH(CO)5 → Mo(CO)5⁻ + H", "note": "ωB97M-V lies 0.47 eV outside the other functionals' range for this value, so the main value is unsure. In smaller compounds of transition metals where it did so, CCSD(T) usually lay towards the others.", "ωB97M-V": -0.04, "PBE0-D3(BJ)": -0.51, "r²SCAN-D4": -0.64, "B2GP-PLYP-D3(BJ)": -0.59}], "agreement": {"margin": 0.05, "all methods": {"on_each_member's_sign": {"agree": 4, "disagree": 0, "too_close_to_tell": 1}, "on_each_pair's_order": {"agree": 8, "disagree": 0, "too_close_to_tell": 2}}, "PBE0-D3(BJ) against ωB97M-V": {"on_each_member's_sign": {"agree": 4, "disagree": 0, "too_close_to_tell": 1}, "on_each_pair's_order": {"agree": 8, "disagree": 0, "too_close_to_tell": 2}, "mean_difference": -0.234, "mean_absolute_difference_as_percent_of_the_mean_size": 23.3, "mean_absolute_difference_in_changes_between_members_as_percent_of_their_mean_size": 29.5}, "r²SCAN-D4 against ωB97M-V": {"on_each_member's_sign": {"agree": 4, "disagree": 0, "too_close_to_tell": 1}, "on_each_pair's_order": {"agree": 8, "disagree": 0, "too_close_to_tell": 2}, "mean_difference": -0.254, "mean_absolute_difference_as_percent_of_the_mean_size": 27.1, "mean_absolute_difference_in_changes_between_members_as_percent_of_their_mean_size": 37.8}, "B2GP-PLYP-D3(BJ) against ωB97M-V": {"on_each_member's_sign": {"agree": 4, "disagree": 0, "too_close_to_tell": 1}, "on_each_pair's_order": {"agree": 9, "disagree": 0, "too_close_to_tell": 1}, "mean_difference": -0.314, "mean_absolute_difference_as_percent_of_the_mean_size": 24.6, "mean_absolute_difference_in_changes_between_members_as_percent_of_their_mean_size": 33.6}, "CCSD(T) against ωB97M-V": {"on_each_member's_sign": {"agree": 4, "disagree": 0}, "on_each_pair's_order": {"agree": 5, "disagree": 0, "too_close_to_tell": 1}, "mean_difference": -0.31, "mean_absolute_difference_as_percent_of_the_mean_size": 19.5, "mean_absolute_difference_in_changes_between_members_as_percent_of_their_mean_size": 31.7}}}]}